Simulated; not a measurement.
{"series": "XPS lines: the O vacancy in a stack of SiO₂ on Si(001) (model 3), by its depth at interface 1, Si(001) under SiO₂", "what_changes": "its depth. The atom with the hole differs too, as each member says", "about": "These values are gathered from the members' own records, and the series may have further members that aren't given here. A pair of members is compared in the methods that have both. The methods disagree on it if two put it in opposite orders, each by more than any stated margin, and it's otherwise too close to tell if one is within that margin. Signs are counted likewise. A percentage is null where the mean size is within the margin. Agreement between methods doesn't show that they're right.", "quantities": [{"quantity": "the change that the defect makes in an atom's O 1s binding energy, in eV, with the defect in charge 0", "methods_and_checks": ["XPS binding energies by ΔSCF in VASP 6.6.1, with plane waves to 420 eV and PAW potentials, in the screened hybrid HSE06, the meta-GGA r²SCAN and the GGA PBEsol, each self-consistent. A binding energy is the total energy with one core electron taken from one atom, less the ground state's, with the atoms held. The valence electrons relax about the hole. The hole is spherical and has no spin, and the other core electrons are frozen, so there are no multiplets, spin–orbit splittings, satellites or widths. The structures were relaxed beforehand in our DFT code's HSE06. The runs have the one k-point (¼, ¼, ¼). The electron leaves the cell, and the hole's periodic images are removed by this study's own solution of Komsa and Pasquarello's model, with the layers' calculated optical permittivities. That leaves a lone hole at its nearest interface, with the thick layer on each side going on for ever, and with any layer of under 8.5 Å between them as it is. No layer has free carriers. The defect has the lowest form that a search found near its site, from starts that were built by rule or proposed by learned potentials. It's named as it was built, and its bonds show what it became. Only a few of the added and near atoms have a hole. Most near ones were picked for a bond to an added atom or for the largest change of their potential in our DFT code, so they aren't typical. Each charge has the spin that a search for lower electronic states found in our DFT code, and keeps it with the hole. Of the charges that stayed at the defect, those given are up to three that HSE06 has lowest as the Fermi level crosses the gap of Si, with the one at its top, and the neutral one of a bare O vacancy. None under −4 was tried, and those over +4 only for some impurities and added protons. The defect's own images are removed by that model too, with static permittivities, and its cell is lined up with the clean stack at the far atoms. Each binding energy is calculated as a difference from the same line in a gas, and put on an absolute scale by the measured O 1s at 539.9 eV in H₂O (as given in Huang, J. Chem. Theory Comput., 20, 7990, 2024). A shift uses no measured value. The valence edge of Si is its bulk's, at the layer's middle in the clean stack, in each functional's own bands, and a crystal's includes spin–orbit coupling. Its distance from this cell's last filled level is our DFT code's, with r²SCAN's for PBEsol. A measurement from the Fermi level is higher by that level's height over the edge. Against measurements, this study's HSE06 values (r²SCAN's at metals) were off on average by 0.32 eV (28.4%) in 55 shifts of atoms at interfaces or defects (with the right sign in 50 of the 51 of 0.3 eV or more), 0.33 eV (12.1%) in 16 shifts between layers (with the right sign in 16 of the 16 of 0.3 eV or more) and 0.42 eV (42% of a typical shift of 1 eV) in 38 lines counted from another element's or from a metal's Fermi level. Our marks are 25% with nine right signs in ten for each of the first two groups, and 0.5 eV for the third. By those, the first misses. Without GeO₂'s values, whose miss led us to change Ge's PAW file, the first group was 0.29 eV (26.6%) off, and the first misses. 49 more measured values have no calculated one. A measured peak's assignment to a bonding is itself often inferred, and some were measured on another shell, as Ga's and Ge's 3d. Of the shifts in the first two groups, O's 12 were 0.50 eV (32.1%) off. As a test of the frozen core, HSE06's shifts between gas molecules were set against all-electron ΔSCF in PySCF: O 1s was, on average over 15 shifts, 0.02 eV (1%) off. Each value is one atom's, in one small model, and atoms of one bonding differ by a few tenths of an eV in a glass. The core is frozen but for the hole."], "members": [{"member": "a vacancy of O (built at O208), 0.4 Å into the Si from interface 1: O200, 3.3 Å from the defect's centre, with bonds to two Si", "HSE06": 0.03, "r²SCAN": 0.03, "PBEsol": 0.03}, {"member": "a vacancy of O (built at O204), 2.7 Å into the amorphous SiO₂ from interface 1: O192, 2.5 Å from the defect's centre, with bonds to two Si", "HSE06": -0.32, "r²SCAN": -0.32, "PBEsol": -0.31}, {"member": "a vacancy of O (built at O153), 5.6 Å into the amorphous SiO₂ from interface 1: O198, 2.3 Å from the defect's centre, with bonds to two Si", "HSE06": -0.08, "r²SCAN": -0.08, "PBEsol": -0.09}], "agreement": {"margin": 0.1, "all methods": {"on_each_member's_sign": {"agree": 1, "disagree": 0, "too_close_to_tell": 2}, "on_each_pair's_order": {"agree": 3, "disagree": 0}}, "r²SCAN against HSE06": {"on_each_member's_sign": {"agree": 1, "disagree": 0, "too_close_to_tell": 2}, "on_each_pair's_order": {"agree": 3, "disagree": 0}, "mean_difference": 0.0, "mean_absolute_difference_as_percent_of_the_mean_size": 0.0, "mean_absolute_difference_in_changes_between_members_as_percent_of_their_mean_size": 0.0}, "PBEsol against HSE06": {"on_each_member's_sign": {"agree": 1, "disagree": 0, "too_close_to_tell": 2}, "on_each_pair's_order": {"agree": 3, "disagree": 0}, "mean_difference": 0.0, "mean_absolute_difference_as_percent_of_the_mean_size": 4.7, "mean_absolute_difference_in_changes_between_members_as_percent_of_their_mean_size": 5.7}}}, {"quantity": "the change that the defect makes in an atom's Si 2p binding energy, in eV, with the defect in charge 0", "methods_and_checks": ["XPS binding energies by ΔSCF in VASP 6.6.1, with plane waves to 420 eV and PAW potentials, in the screened hybrid HSE06, the meta-GGA r²SCAN and the GGA PBEsol, each self-consistent. A binding energy is the total energy with one core electron taken from one atom, less the ground state's, with the atoms held. The valence electrons relax about the hole. The hole is spherical and has no spin, and the other core electrons are frozen, so there are no multiplets, spin–orbit splittings, satellites or widths. The structures were relaxed beforehand in our DFT code's HSE06. The runs have the one k-point (¼, ¼, ¼). The electron leaves the cell, and the hole's periodic images are removed by this study's own solution of Komsa and Pasquarello's model, with the layers' calculated optical permittivities. That leaves a lone hole at its nearest interface, with the thick layer on each side going on for ever, and with any layer of under 8.5 Å between them as it is. No layer has free carriers. The defect has the lowest form that a search found near its site, from starts that were built by rule or proposed by learned potentials. It's named as it was built, and its bonds show what it became. Only a few of the added and near atoms have a hole. Most near ones were picked for a bond to an added atom or for the largest change of their potential in our DFT code, so they aren't typical. Each charge has the spin that a search for lower electronic states found in our DFT code, and keeps it with the hole. Of the charges that stayed at the defect, those given are up to three that HSE06 has lowest as the Fermi level crosses the gap of Si, with the one at its top, and the neutral one of a bare O vacancy. None under −4 was tried, and those over +4 only for some impurities and added protons. The defect's own images are removed by that model too, with static permittivities, and its cell is lined up with the clean stack at the far atoms. Each binding energy is calculated as a difference from the same line in a gas, and put on an absolute scale by the measured Si 2p at 107.3 eV in SiH₄ (as given in Ozaki, arXiv:1607.05544, 2016). A shift uses no measured value. The valence edge of Si is its bulk's, at the layer's middle in the clean stack, in each functional's own bands, and a crystal's includes spin–orbit coupling. Its distance from this cell's last filled level is our DFT code's, with r²SCAN's for PBEsol. A measurement from the Fermi level is higher by that level's height over the edge. Against measurements, this study's HSE06 values (r²SCAN's at metals) were off on average by 0.32 eV (28.4%) in 55 shifts of atoms at interfaces or defects (with the right sign in 50 of the 51 of 0.3 eV or more), 0.33 eV (12.1%) in 16 shifts between layers (with the right sign in 16 of the 16 of 0.3 eV or more) and 0.42 eV (42% of a typical shift of 1 eV) in 38 lines counted from another element's or from a metal's Fermi level. Our marks are 25% with nine right signs in ten for each of the first two groups, and 0.5 eV for the third. By those, the first misses. Without GeO₂'s values, whose miss led us to change Ge's PAW file, the first group was 0.29 eV (26.6%) off, and the first misses. 49 more measured values have no calculated one. A measured peak's assignment to a bonding is itself often inferred, and some were measured on another shell, as Ga's and Ge's 3d. Of the shifts in the first two groups, Si's 36 were 0.20 eV (10.8%) off. As a test of the frozen core, HSE06's shifts between gas molecules were set against all-electron ΔSCF in PySCF: Si 2p was, on average over 5 shifts, 0.26 eV (12%) too large. Each value is one atom's, in one small model, and atoms of one bonding differ by a few tenths of an eV in a glass. The core is frozen but for the hole."], "members": [{"member": "a vacancy of O (built at O208), 0.4 Å into the Si from interface 1: Si98, 1.4 Å from the defect's centre, with bonds to three Si and one O", "HSE06": -0.55, "r²SCAN": -0.6, "PBEsol": -0.52}, {"member": "a vacancy of O (built at O208), 0.4 Å into the Si from interface 1: Si99, 1.4 Å from the defect's centre, with bonds to three Si and one O", "HSE06": -0.59, "r²SCAN": -0.63, "PBEsol": -0.55}, {"member": "a vacancy of O (built at O204), 2.7 Å into the amorphous SiO₂ from interface 1: Si131, 1.5 Å from the defect's centre, with bonds to three O and one Si", "HSE06": -0.63, "r²SCAN": -0.69, "PBEsol": -0.6}, {"member": "a vacancy of O (built at O204), 2.7 Å into the amorphous SiO₂ from interface 1: Si134, 1.2 Å from the defect's centre, with bonds to three O and one Si", "HSE06": -0.72, "r²SCAN": -0.77, "PBEsol": -0.69}, {"member": "a vacancy of O (built at O153), 5.6 Å into the amorphous SiO₂ from interface 1: Si118, 1.3 Å from the defect's centre, with bonds to three O and one Si", "HSE06": -0.62, "r²SCAN": -0.68, "PBEsol": -0.62}, {"member": "a vacancy of O (built at O153), 5.6 Å into the amorphous SiO₂ from interface 1: Si137, 1.3 Å from the defect's centre, with bonds to three O and one Si", "HSE06": -0.59, "r²SCAN": -0.65, "PBEsol": -0.57}], "agreement": {"margin": 0.1, "all methods": {"on_each_member's_sign": {"agree": 6, "disagree": 0}, "on_each_pair's_order": {"agree": 3, "disagree": 0, "too_close_to_tell": 12}}, "r²SCAN against HSE06": {"on_each_member's_sign": {"agree": 6, "disagree": 0}, "on_each_pair's_order": {"agree": 3, "disagree": 0, "too_close_to_tell": 12}, "mean_difference": -0.0533, "mean_absolute_difference_as_percent_of_the_mean_size": 8.6, "mean_absolute_difference_in_changes_between_members_as_percent_of_their_mean_size": null}, "PBEsol against HSE06": {"on_each_member's_sign": {"agree": 6, "disagree": 0}, "on_each_pair's_order": {"agree": 3, "disagree": 0, "too_close_to_tell": 12}, "mean_difference": 0.025, "mean_absolute_difference_as_percent_of_the_mean_size": 4.1, "mean_absolute_difference_in_changes_between_members_as_percent_of_their_mean_size": null}}}]}